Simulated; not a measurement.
{"formula": "ReBe22", "space_group": "Fd-3m", "property": "Bader charges", "method": {"name": "r²SCAN, with Bader's analysis of the density", "program": "our DFT code", "known_error": "In our tests on over 100 crystals, our DFT code's and VASP's mean charges of an element differed by 0.01 e in the median, and by about 0.3 e at most, in perchlorates, where our DFT code's match a calculation with all the electrons."}, "notes": ["A Bader charge is not an oxidation state: in a salt it's usually smaller, and in an alloy it also counts how the atoms share the space.", "Our own script averages the atoms' charges, and gives any maximum of the density on a bond between two like atoms of a non-metal or metalloid to those atoms.", "Electrons between the atoms, as in an electride, count as an atom's unless the density has a maximum there.", "The values leave out spin–orbit coupling."], "caution": "Some of these results are doubtful; see the notes after them.", "structure": {"origin_choice": 2, "cell": {"a": 11.484}, "sites": [["Re", "8a", 0.125, 0.125, 0.125], ["Be", "16c", 0, 0, 0], ["Be", "16d", 0.5, 0.5, 0.5], ["Be", "48f", 0.4898, 0.125, 0.125], ["Be", "96g", 0.0595, 0.0595, 0.3243]], "relaxed_in": "r²SCAN", "starting_structure": "a calculated one from the Materials Project"}, "values": {"mean_charges_e": {"Re": -10.47, "Be": null}, "mean_basin_volumes_Å3": {"Re": 56.7, "Be": 3.6}, "electrons_outside_the_atoms_per_formula_unit": null}, "ground_state": {"method": "r²SCAN", "program": "our DFT code", "energy_above_hull_meV_per_atom": 0, "magnetic_order": "none"}, "notes_on_the_results": {"notes": ["The density has maxima away from the nuclei, whose 14.94 electrons per formula unit belong to no atom.", "Some are so faint that a small change of the density could remove them. Be has +1.16 e with them and about +0.48 without, so its charge is not settled.", "The basins leave out 28% of the cell, where the density is under 0.001 electrons per bohr³ or belongs to no atom."]}, "run_times": {"this_property": ["Our DFT code, r²SCAN single point with Bader charges (46 atoms, 6×6×6 k-mesh): 2.3 min on 16 vCPUs (AMD EPYC)."]}}